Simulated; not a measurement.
{"formula": "WPt3Cu2", "space_group": "P4/mmm", "property": "relaxed structure and formation energy", "method": {"name": "r²SCAN", "program": "our DFT code", "known_error": "On alloys and other crystals with few anions or none in our tests, it missed measured formation enthalpies by 0.05 eV per atom and volumes by 1.5% on average. Its competing phases and elements may have used any of our builds. Put on one zero, their energies agreed within 0.13 meV per atom in nine of ten, but about one magnetic run in fifty ended in another state."}, "notes": ["A learned potential took the relaxation's first steps, and DFT finished it. No distortion of lower symmetry was looked for, except any that an order of spins or orbitals brings, so the crystal may be unstable against one.", "The values with spin–orbit coupling rest on a further run, with no atom moved. All the others leave it out. In our tests on six compounds, our DFT code and VASP differed by 0.01 eV per atom on average in the coupling's effect on the formation energy.", "The hull is built from a list of measured and predicted phases of these elements, in the same method. Most of those were relaxed by a learned potential and then loosely by DFT, which in a few left the potential's cell as it was.", "In our tests the cohesive energies of 22 transition metals missed by 0.4 eV per atom on average, and a compound carries its elements' errors in proportion.", "The states at the Fermi level are averaged over about 0.1 eV.", "A label such as Pt1 counts that element's sites, in the structure's order.", "The formation energy is relative to bcc W, fcc Pt and fcc Cu.", "Our list of phases has no other structure of this formula, so none was compared."], "values": {"formation_energy_eV_per_atom": -0.229, "energy_above_hull_meV_per_atom": 29, "cohesive_energy_eV_per_atom": 5.7, "band_gap_eV": 0.0, "states_at_fermi_level_per_eV_per_atom": 0.59, "unenhanced_sommerfeld_coefficient_mJ_per_K2_per_mol_of_atoms": 1.38, "density_g_per_cm3": 17.63, "volume_Å3_per_atom": 14.07, "magnetic_order": "none", "formation_energy_with_spin_orbit_eV_per_atom": -0.213, "band_gap_with_spin_orbit_eV": 0.0, "states_at_fermi_level_with_spin_orbit_per_eV_per_atom": 0.61, "dimensions_of_bonding": 3, "is_polar": false, "nearest_neighbours_Å": {"Pt–Cu": 2.61, "W–Pt": 2.74}, "neighbours": {"W": "8 Pt at 2.74 Å and 4 W at 2.78 Å [cuboctahedron]", "Pt1": "8 Cu at 2.61 Å and 4 Pt at 2.78 Å [cuboctahedron]", "Pt2": "4 Cu at 2.69 Å, 4 W at 2.74 Å and 4 Pt at 2.78 Å [cuboctahedron]", "Cu": "8 Pt (4 at 2.61 and 4 at 2.69 Å) and 4 Cu at 2.78 Å [cuboctahedron]"}, "shortest_distances_of_other_pairs_Å": {"W–Cu": 3.74}, "lowest_mixture_of_other_formulas": [{"formula": "WPt2", "space_group": "Immm", "share_of_atoms": 0.455, "formation_energy_eV_per_atom": -0.348, "structure_is_from": "the Materials Project"}, {"formula": "PtCu3", "space_group": "Pm-3m", "share_of_atoms": 0.424, "formation_energy_eV_per_atom": -0.158, "structure_is_from": "the Materials Project"}, {"formula": "WPt6Cu", "space_group": "P4/mmm", "share_of_atoms": 0.121, "formation_energy_eV_per_atom": -0.273, "structure_is_by_analogy": true}], "energy_above_that_mixture_meV_per_atom": 29}, "structure": {"cell": {"a": 2.78, "c": 10.921}, "sites": [["W", "1a", 0, 0, 0], ["Pt", "1d", 0.5, 0.5, 0.5], ["Pt", "2h", 0.5, 0.5, 0.1743], ["Cu", "2g", 0, 0, 0.3423]], "relaxed_in": "r²SCAN", "before_relaxation": {"source": "a calculated one from the Alexandria database", "space_group": "P4/mmm", "cell": {"a": 2.815, "c": 10.994}, "sites": [["W", "1a", 0, 0, 0], ["Pt", "1d", 0.5, 0.5, 0.5], ["Pt", "2h", 0.5, 0.5, 0.173], ["Cu", "2g", 0, 0, 0.3415]]}}, "notes_on_the_results": {"notes": ["No lower state came from starting with parallel or opposed spins."]}, "run_times": {"relaxation_and_ground_state": ["The learned potential PET-MAD, first guess at the structure, which DFT may not use (6 atoms): 11 s on 4 vCPUs (AMD EPYC).", "Our DFT code, r²SCAN single point, 11 runs: from 9 s (6 atoms, 392 k-points, light settings) to 47 s (12 atoms, 200 k-points, spin-polarised, light settings) on 4 vCPUs (Intel Xeon), summing to 3.9 min.", "Our DFT code, r²SCAN relaxation (6 atoms, 484 k-points, 5 steps): 16 s on 4 vCPUs (Intel Xeon).", "Our DFT code, r²SCAN relaxation (6 atoms, 972 k-points, 5 steps): 4 s on 16 vCPUs (AMD EPYC).", "Our DFT code, r²SCAN single point with band energies (6 atoms, 512 k-points, bands at 241 k-points): 25 s on 4 vCPUs (Intel Xeon).", "Our DFT code, r²SCAN single point with density of states (6 atoms, 363 k-points, 2,904-point k-mesh for the density of states): 14 s on 4 vCPUs (Intel Xeon).", "Our DFT code, r²SCAN+SOC single point with density of states (6 atoms, 363 k-points, 2,904-point k-mesh for the density of states): 11 s on 16 vCPUs (AMD EPYC).", "Together these used 24 vCPU-minutes."]}}